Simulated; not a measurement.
{"material": "amorphous Fe₆₀Co₂₀B₁₄Si₆", "nominal_atomic_percent": {"B": 14.0, "Co": 20.0, "Fe": 60.0, "Si": 6.0}, "how_its_cells_were_made": "The learned potential PET-OMat-S 1.0 cooled 4 melts of about 100 atoms (starting temperature 2500 to 2800 K) at 68 to 76 K/ps, with its pressure corrected to DFT's, to 45% of their starting temperature, and then to 300 K in a few ps. VASP, in r²SCAN at one k-point, with collinear spin from a ferromagnetic start, then relaxed each glass's atoms and volume at 0 K. So fast a quench leaves more disorder than a real glass has, and the composition may really crystallise or unmix.", "cell": "Number 4 of 4. One cell's values scatter about the glass's.", "atoms_in_the_cell": {"B": 14, "Co": 20, "Fe": 60, "Si": 6}, "structure": {"method": "A learned potential's quench, relaxed in r²SCAN by VASP.", "cubic_cell_side_angstrom": 10.256, "positions_angstrom": {"B": [[6.16, 9.89, 9.42], [7.37, 7.38, 7.88], [2.13, 9.38, 7.52], [0.24, 6.62, 7.07], [9.31, 2.78, 1.16], [8.09, 6.61, 3.15], [4.54, 3.09, 8.04], [8.95, 3.49, 7.31], [8.8, 4.34, 1.96], [9.02, 8.37, 0.03], [8.65, 4.56, 8.83], [1.72, 4.26, 1.58], [7.71, 6.49, 5.08], [1.35, 2.83, 8.76]], "Co": [[9.87, 0.95, 2.09], [2.05, 4.87, 3.52], [5.49, 0.36, 6.25], [5.6, 1.45, 8.26], [6.89, 9.43, 7.67], [1.2, 8.23, 5.94], [4.6, 5.03, 7.93], [5.3, 9.11, 4.18], [0.44, 2.3, 6.98], [8.0, 2.63, 2.8], [2.66, 0.42, 0.51], [0.15, 9.94, 0.28], [8.29, 4.77, 4.04], [3.67, 0.88, 4.89], [3.34, 6.99, 4.43], [1.31, 7.42, 3.42], [7.81, 3.81, 0.26], [7.98, 1.54, 7.36], [7.11, 8.07, 9.8], [5.48, 6.55, 0.88]], "Fe": [[5.14, 3.81, 10.1], [7.76, 10.06, 0.87], [9.15, 6.69, 8.86], [5.77, 2.54, 1.91], [7.99, 0.29, 3.27], [10.19, 5.76, 2.6], [6.72, 5.73, 9.09], [9.72, 1.73, 4.71], [8.48, 5.51, 6.82], [9.76, 6.76, 4.77], [4.04, 9.89, 8.52], [7.74, 0.05, 5.56], [9.48, 2.4, 9.2], [8.68, 10.06, 8.96], [9.8, 0.05, 6.87], [5.98, 3.86, 3.96], [6.34, 7.95, 6.01], [0.36, 4.59, 8.02], [3.8, 0.51, 2.55], [7.76, 3.03, 5.54], [6.84, 3.6, 8.02], [4.87, 8.87, 0.44], [2.57, 7.23, 7.59], [0.43, 7.46, 0.69], [9.29, 8.34, 2.33], [1.99, 2.88, 5.14], [2.44, 8.51, 9.78], [4.19, 4.89, 2.26], [5.01, 0.99, 0.29], [1.64, 1.19, 3.28], [0.42, 8.46, 8.41], [10.22, 4.71, 0.3], [7.84, 8.35, 4.27], [5.87, 6.47, 3.9], [3.97, 4.75, 5.02], [10.23, 9.52, 4.26], [3.21, 1.45, 7.13], [3.27, 2.68, 1.44], [8.87, 8.07, 6.58], [5.22, 7.71, 8.36], [6.3, 5.17, 6.07], [1.32, 0.64, 8.7], [0.28, 3.34, 2.88], [2.35, 6.33, 1.42], [4.02, 7.94, 2.42], [8.36, 6.38, 0.9], [10.21, 4.23, 5.52], [2.59, 3.89, 7.28], [2.43, 4.3, 9.9], [5.01, 2.83, 6.04], [1.57, 0.39, 5.77], [3.77, 8.97, 6.26], [6.8, 7.99, 2.11], [1.04, 2.31, 0.6], [5.98, 1.39, 4.15], [1.61, 9.22, 1.98], [3.77, 6.28, 9.67], [1.76, 5.73, 5.76], [3.27, 2.15, 9.34], [6.77, 5.03, 2.04]], "Si": [[7.19, 1.78, 9.86], [4.44, 6.64, 6.33], [3.92, 2.77, 3.66], [2.66, 9.22, 4.13], [1.33, 6.29, 9.26], [5.92, 10.18, 2.23]]}}, "density": {"method": "The volume that VASP's r²SCAN gave after the learned potential's quench.", "known_error": "Against 31 measured amorphous metals it was 3% high on average, and its root-mean-square error in a change was 9%.", "g_per_cm3": 7.46}}